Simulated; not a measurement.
{"formula": "Ba2CaPd4Ge3", "space_group": "P-4m2", "property": "electric field gradients and quadrupole couplings", "method": {"name": "r²SCAN", "program": "our DFT code", "known_error": "In our tests on 74 crystals, 83 quadrupole couplings of various elements lay typically 10% from the measured ones, and within 25% four times in five, though small ones can be far off."}, "notes": ["The gradients are for atoms at rest. Vzz is the tensor's principal value of largest size. A coupling is the size of eQVzz/h, for the isotope's tabulated quadrupole moment Q (Stone, IAEA, INDC(NDS)-0833, 2021). A site's number counts its element's sites in the structure's order."], "caution": "Some of these results are doubtful; see the notes after them.", "structure": {"cell": {"a": 4.493, "c": 11.007}, "sites": [["Ba", "2g", 0, 0.5, 0.2627], ["Ca", "1a", 0, 0, 0], ["Pd", "1c", 0.5, 0.5, 0.5], ["Pd", "1d", 0, 0, 0.5], ["Pd", "2g", 0, 0.5, 0.8468], ["Ge", "1b", 0.5, 0.5, 0], ["Ge", "2g", 0, 0.5, 0.6118]], "relaxed_in": "r²SCAN", "starting_structure": "a calculated one from the Alexandria database"}, "values": {"sites": {"Ba": {"Vzz_1e21_V_per_m2": -6.67, "asymmetry": 0.11, "Vzz_axis": "at right angles to c", "isotope": "137Ba", "quadrupole_coupling_size_MHz": 38.1, "highest_NQR_line_MHz": 19.1}, "Ca": {"Vzz_1e21_V_per_m2": 3.98, "asymmetry": 0.0, "isotope": "43Ca", "quadrupole_coupling_size_MHz": 3.93, "highest_NQR_line_MHz": 0.841}, "Pd1": {"Vzz_1e21_V_per_m2": 5.92, "asymmetry": 0.0, "isotope": "105Pd", "quadrupole_coupling_size_MHz": 94.4, "highest_NQR_line_MHz": 28.3}, "Pd2": {"Vzz_1e21_V_per_m2": 3.89, "asymmetry": 0.0, "isotope": "105Pd", "quadrupole_coupling_size_MHz": 62.0, "highest_NQR_line_MHz": 18.6}, "Pd3": {"Vzz_1e21_V_per_m2": 19.4, "asymmetry": 0.14, "isotope": "105Pd", "quadrupole_coupling_size_MHz": 310, "highest_NQR_line_MHz": 92.6}, "Ge1": {"Vzz_1e21_V_per_m2": 0.95, "asymmetry": 0.0, "isotope": "73Ge", "quadrupole_coupling_size_MHz": 4.52, "highest_NQR_line_MHz": 0.754}, "Ge2": {"Vzz_1e21_V_per_m2": -1.16, "asymmetry": 0.01, "isotope": "73Ge", "quadrupole_coupling_size_MHz": 5.47, "highest_NQR_line_MHz": 0.912}}}, "ground_state": {"method": "r²SCAN", "program": "our DFT code", "energy_above_hull_meV_per_atom": 108, "magnetic_order": "none"}, "notes_on_the_results": {"notes": ["Among the atoms of Ba, Vzz lies along 2 different directions.", "The gradient at Pd1, Pd2 and Pd3 is what is left of large parts that cancel. In our repeats of gradients over 0.3 × 10²¹ V/m² that passed our other checks, our DFT code's and VASP's sizes differed by over a quarter at 3 of 36 sites of Pd and 12 of 55 of Pt.", "At Ca, Pd1, Pd2, Pd3, Ge1 and Ge2, a coarser mesh of k-points may change the gradient by up to a quarter, or by 0.04 × 10²¹ V/m² where it is small."]}, "run_times": {"this_property": ["Our DFT code, r²SCAN single point with electric field gradients (10 atoms, 1,690 k-points): 23 s on 16 vCPUs (AMD EPYC).", "Our DFT code, r²SCAN single point with electric field gradients (10 atoms, 784 k-points): 2.2 min on 4 vCPUs (Intel Xeon).", "Together these used 15 vCPU-minutes."]}}